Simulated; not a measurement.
{"formula": "Ce2NiSiI2", "space_group": "P3m1", "property": "effective masses", "method": {"name": "r²SCAN+rVV10 without spin–orbit coupling or phonons, as the bare bands' conductivity masses, averaged over each edge's carriers at 300 K", "program": "The DFT code and BoltzTraP2 26.3.1"}, "notes": ["A carrier's mass is the harmonic mean over directions.", "The distance to the next band is the least at one k-point, among the states within 0.1 eV of the edge.", "A density-of-states mass is that of one band with both spins which would hold as many carriers.", "Spin–orbit coupling on its heavy atoms can change the masses markedly.", "Spin–orbit coupling splits a degenerate valence top, and can make the holes' density-of-states mass lighter.", "The moments are held in their order, which a real crystal may have lost at 300 K. Another order, even of nearly the same energy, can halve or double a heavy mass.", "Values are capped at 50 mₑ. A heavier mass is only rough, and the interpolation's noise can make it far too light.", "The remaining notes are on the crystal's structure and ground state.", "r²SCAN leaves the 4f electron of trivalent Ce at the Fermi level, which can make an insulator a metal. A partly filled 4f shell has several states in r²SCAN, and a calculation can end in one that is up to 0.1 eV per atom above the lowest.", "The ground state's two gaps alone don't show whether spin–orbit coupling has inverted the bands.", "Beside the open 4f shell of trivalent Ce, Eu or Yb, the gap in r²SCAN+rVV10 usually opens at the 4f levels, and was 4 to 8 times too narrow in our tests on five oxides.", "r²SCAN+rVV10 can choose the wrong magnetic order, or give one to a crystal that really has none."], "caution": "Some of these results are doubtful; see the notes after them.", "values": {"electron_mass_mₑ": 5.7, "electron_masses_by_direction_mₑ": {"in the ab plane": 4.0, "along c": 47}, "electron_density_of_states_mass_mₑ": 12, "effective_density_of_conduction_states_at_300_K_per_cm3": 1.1e+21, "conduction_bottom_at": "M", "distance_to_the_next_conduction_band_of_its_spin_eV": 0.18, "distance_to_the_conduction_bottom_of_the_other_spin_eV": 0.25, "hole_mass_mₑ": 1.3, "hole_masses_by_direction_mₑ": {"in the ab plane": 0.84, "along c": "over 50"}, "hole_density_of_states_mass_mₑ": 2.0, "effective_density_of_valence_states_at_300_K_per_cm3": 6.9e+19, "valence_top_at": "A", "distance_to_the_next_valence_band_of_its_spin_eV": 0.0, "distance_to_the_valence_top_of_the_other_spin_eV": 0.1}, "structure": {"cell": {"a": 4.187, "c": 11.501}, "sites": [["Ce", "1a", 0, 0, 0], ["Ce", "1a", 0, 0, 0.3232], ["Ni", "1b", "1/3", "2/3", 0.1574], ["Si", "1c", "2/3", "1/3", 0.1656], ["I", "1b", "1/3", "2/3", 0.5116], ["I", "1c", "2/3", "1/3", 0.8083]], "relaxed_in": "r²SCAN+rVV10", "starting_structure": "a calculated one from the Open Quantum Materials Database"}, "ground_state": {"method": "r²SCAN+rVV10", "program": "dft", "energy_above_hull_meV_per_atom": 0, "magnetic_order": "ferromagnetic", "kind_of_order_is_decided_in_this_method": false}, "notes_on_the_results": {"notes": ["Holes, whose edge lies at A: 0.84 mₑ in the ab plane and 430 along c, with a harmonic mean of 1.26. Their density-of-states mass, that of one band with both spins which would hold as many carriers as all their valleys do, is 1.97 mₑ. Two bands of one spin meet at the edge, to within 5 meV. The other spin's edge lies about 0.10 eV lower.", "The gap of these bands, 0.14 eV, is well under HSE06's, 0.40, so their edges may be other states than the real ones, or have other shapes.", "The conduction band may be cerium's 4f, which r²SCAN misplaces.", "The remaining notes are on the crystal's structure and ground state.", "The magnetic order is undecided, since the lowest states are too close to rank with confidence."], "on_the_method": {"known_error": "We have no test on magnets or on bands as narrow as its electrons', whose masses depend strongly on the functional, and whose real carriers often hop as small polarons."}}, "run_times": {"this_property": ["r²SCAN+rVV10 single point with band energies, 6 runs (6 atoms, 288 k-points, spin-polarised): from 11 s (bands at 50 k-points) to 25 s (bands at 320 k-points) on 16 vCPUs (AMD EPYC), summing to 1.8 min.", "r²SCAN+rVV10 single point with band energies (6 atoms, 288 k-points, bands at 1 k-point, spin-polarised): 51 s on 4 vCPUs (Intel Xeon).", "BoltzTraP2, band interpolation and Boltzmann transport (6 atoms, 10 bands, 426 irreducible k-points): 51 s on 4 vCPUs (AMD EPYC).", "Together these used 35 vCPU-minutes."]}}